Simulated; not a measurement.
{"material": "amorphous Hf₀.₅Y₀.₅O₁.₀₇N₀.₄₆ on 4H-SiC", "family": "amorphous insulators on GaN and silicon carbide", "design": {"channel": "4H-SiC", "host": "Hf", "guest": "Y", "share": 0.5, "nitrogen": 0.3}, "what": "one cell of amorphous Hf₀.₅Y₀.₅O₁.₀₇N₀.₄₆", "formula": "Hf20Y20N18O43", "method": "Quenched from the melt with the learned potential PET-MAD, which also gave the vibrations, and relaxed with its cell in r²SCAN (our DFT code). The gap with vibrations is from one snapshot, so its difference from the gap at rest is noisy. A gap is at Γ. It passes over one filled level for every 20 anions, and up to as many empty ones that are spread over fewer than ten atoms. The optical permittivity is from r²SCAN in VASP.", "check_against_measurements": {"summary": "Barriers for holes were compared with 18 photoemission values from three groups, mostly of simple oxides on GaN. A change of insulator within one group's values was 0.63 eV off, against 1.03 eV for predicting no change, but among the metal oxides alone it was hardly better than predicting no change. Barriers for electrons failed the same check (1.6 eV off, no better than no change), and oxynitrides, the interface's own dipole and the other properties are unchecked.", "properties": {"barrier for holes": {"bar": "missed, with an error in a change of 0.63 eV, where 0.5 was allowed and predicting no change gives 1.03", "least_change_taken_as_resolved": "0.65 eV"}}, "failed": {"barrier for electrons": "an error in a change of 1.63 eV, against a bar of 0.50 and 1.60 for predicting no change"}}, "known_limit": "Against 12 measured cases on GaN and SiC, ten of this method's conduction edges were within about 0.8 eV, as often high as low. MgO's was about 3 eV too low, and that of an oxide of Al and Ti 1.5 eV too high. So a change in the barrier for electrons between insulators was no better than predicting none.", "caveats": ["By our own rule, a cell is partly crystallised if its cations' strongest Bragg peak is over half a perfect crystal's. Glassy ones have 0.15 to 0.4 of it, and some lie between.", "The hybrid's gaps of these glasses can miss those of real films by about 2 eV either way. Silica's is 9.9 eV against a measured 8.9 (Afanas'ev and Stesmans, 2000), and MgO's barriers on GaN are 2.3 eV for holes and 0.1 for electrons, against a measured 1.2 and 2.8 (Supardan and colleagues, 2019)."], "quench_ps": 14.1, "partly_crystallised": false, "density_g_cm3": 7.227, "optical_permittivity_zz": 4.593, "gap_ev": {"r2scan": 3.247, "hse06": 4.062, "dielectric_dependent_pbe0": 4.546, "dielectric_dependent_pbe0_with_vibrations": 4.323}, "cations": {"Hf": {"anions_around": 5.9, "median_bond_angstrom": 2.118}, "Y": {"anions_around": 6.55, "median_bond_angstrom": 2.341}}, "largest_force_left_ev_angstrom": 0.042, "structure_from_learned_potential": {"lattice_angstrom": [[11.307, 0.0, 0.0], [0.0, 11.307, 0.0], [0.0, 0.0, 11.307]], "sites_fractional": [["O", 0.1259, 0.8841, 0.5496], ["N", 0.9581, 0.2603, 0.8222], ["N", 0.8829, 0.5061, 0.0827], ["O", 0.6791, 0.5955, 0.4287], ["Y", 0.7644, 0.2759, 0.1981], ["N", 0.7785, 0.7566, 0.6496], ["O", 0.9325, 0.8401, 0.4429], ["O", 0.6261, 0.6435, 0.1451], ["N", 0.1456, 0.1236, 0.5358], ["Hf", 0.534, 0.1656, 0.6406], ["Hf", 0.7445, 0.177, 0.4616], ["O", 0.5093, 0.5483, 0.6285], ["O", 0.0507, 0.7783, 0.8484], ["Hf", 0.8098, 0.3258, 0.727], ["O", 0.1451, 0.1398, 0.3142], ["O", 0.9656, 0.9897, 0.2501], ["Hf", 0.4137, 0.7013, 0.6165], ["O", 0.17, 0.3543, 0.6916], ["Y", 0.3248, 0.2145, 0.4105], ["O", 0.9622, 0.3053, 0.2696], ["Y", 0.1473, 0.9569, 0.8921], ["Y", 0.0631, 0.1719, 0.1394], ["Y", 0.6085, 0.4179, 0.5028], ["Hf", 0.0927, 0.1959, 0.7041], ["O", 0.8948, 0.783, 0.0912], ["Hf", 0.9548, 0.3806, 0.9632], ["Hf", 0.8763, 0.1068, 0.9053], ["Y", 0.53, 0.0132, 0.3695], ["N", 0.6923, 0.2563, 0.6136], ["O", 0.558, 0.5492, 0.9189], ["Y", 0.0547, 0.863, 0.1415], ["N", 0.4117, 0.6069, 0.3165], ["N", 0.7136, 0.1849, 0.8522], ["Y", 0.3906, 0.9745, 0.1015], ["Hf", 0.3685, 0.2357, 0.115], ["O", 0.2425, 0.1282, 0.0682], ["Hf", 0.7126, 0.5335, 0.031], ["Hf", 0.1766, 0.6949, 0.7345], ["Y", 0.2188, 0.5116, 0.9829], ["Y", 0.465, 0.5007, 0.1532], ["O", 0.2374, 0.8688, 0.0567], ["Hf", 0.0702, 0.9939, 0.4096], ["N", 0.9694, 0.582, 0.4179], ["O", 0.7587, 0.9757, 0.9645], ["Y", 0.5716, 0.7192, 0.33], ["Y", 0.431, 0.7104, 0.912], ["Hf", 0.8132, 0.9558, 0.3527], ["Y", 0.0184, 0.4987, 0.2397], ["N", 0.3463, 0.6326, 0.0754], ["O", 0.6306, 0.3883, 0.1047], ["O", 0.772, 0.676, 0.9272], ["O", 0.1454, 0.3871, 0.4259], ["N", 0.2961, 0.8244, 0.717], ["O", 0.97, 0.0205, 0.7712], ["O", 0.0333, 0.5229, 0.8761], ["O", 0.7594, 0.4279, 0.8753], ["N", 0.4989, 0.1498, 0.0193], ["N", 0.2433, 0.6158, 0.5517], ["N", 0.9144, 0.0972, 0.4429], ["O", 0.3493, 0.3587, 0.2577], ["Y", 0.7084, 0.8209, 0.0698], ["Hf", 0.2942, 0.5031, 0.4054], ["O", 0.388, 0.3838, 0.4998], ["N", 0.8028, 0.4926, 0.6331], ["Y", 0.629, 0.8789, 0.6327], ["N", 0.6919, 0.9972, 0.4895], ["O", 0.7357, 0.337, 0.3763], ["Y", 0.9435, 0.8599, 0.6597], ["Y", 0.3498, 0.4282, 0.6918], ["O", 0.5344, 0.7443, 0.746], ["O", 0.5493, 0.0169, 0.7446], ["O", 0.5412, 0.2026, 0.4518], ["O", 0.8886, 0.2263, 0.0503], ["O", 0.1518, 0.8384, 0.3148], ["O", 0.0236, 0.6772, 0.6245], ["O", 0.4006, 0.0564, 0.5351], ["O", 0.0919, 0.6481, 0.089], ["O", 0.1005, 0.3646, 0.065], ["O", 0.9558, 0.2995, 0.5851], ["Hf", 0.2971, 0.7219, 0.2185], ["Hf", 0.9558, 0.6601, 0.9729], ["O", 0.1754, 0.6094, 0.3076], ["N", 0.2188, 0.084, 0.7686], ["O", 0.4236, 0.8527, 0.2514], ["N", 0.4677, 0.2881, 0.7426], ["Hf", 0.6041, 0.0504, 0.9105], ["O", 0.7158, 0.1083, 0.2817], ["Hf", 0.2607, 0.9916, 0.6254], ["Hf", 0.8233, 0.6295, 0.5209], ["Y", 0.0442, 0.4735, 0.5935], ["Hf", 0.0276, 0.2442, 0.427], ["N", 0.2939, 0.588, 0.8136], ["O", 0.0172, 0.0235, 0.0136], ["O", 0.5271, 0.8827, 0.9886], ["O", 0.378, 0.3822, 0.0123], ["Hf", 0.0932, 0.712, 0.4461], ["O", 0.4993, 0.8053, 0.5021], ["O", 0.4039, 0.1129, 0.2558], ["Y", 0.5587, 0.326, 0.9115], ["Y", 0.6797, 0.6056, 0.7595], ["O", 0.6833, 0.8684, 0.2616]]}, "structure_after_r2scan": {"lattice_angstrom": [[11.27, 0.137, 0.209], [0.137, 11.282, 0.118], [0.209, 0.118, 11.37]], "sites_fractional": [["O", 0.1228, 0.8829, 0.5402], ["N", 0.9567, 0.2626, 0.8196], ["N", 0.8826, 0.5024, 0.0793], ["O", 0.6822, 0.6018, 0.4322], ["Y", 0.772, 0.2823, 0.2006], ["N", 0.7706, 0.7602, 0.6517], ["O", 0.9309, 0.8337, 0.4375], ["O", 0.6292, 0.6434, 0.1505], ["N", 0.1491, 0.122, 0.5273], ["Hf", 0.5268, 0.1709, 0.6418], ["Hf", 0.7449, 0.1739, 0.4642], ["O", 0.5068, 0.5469, 0.6325], ["O", 0.0447, 0.7771, 0.8525], ["Hf", 0.8044, 0.3222, 0.73], ["O", 0.1471, 0.1415, 0.3088], ["O", 0.9745, 0.9901, 0.243], ["Hf", 0.407, 0.6973, 0.6238], ["O", 0.1666, 0.3506, 0.6883], ["Y", 0.3246, 0.2147, 0.4144], ["O", 0.9675, 0.3082, 0.2665], ["Y", 0.1517, 0.9475, 0.8773], ["Y", 0.0643, 0.167, 0.1361], ["Y", 0.6179, 0.4247, 0.5083], ["Hf", 0.0893, 0.1922, 0.6983], ["O", 0.8946, 0.7855, 0.0923], ["Hf", 0.9619, 0.3808, 0.9589], ["Hf", 0.8807, 0.107, 0.9077], ["Y", 0.5397, 0.0195, 0.3628], ["N", 0.6898, 0.2533, 0.6158], ["O", 0.5554, 0.5576, 0.9294], ["Y", 0.0597, 0.8584, 0.1313], ["N", 0.415, 0.605, 0.3215], ["N", 0.7172, 0.1896, 0.8567], ["Y", 0.3884, 0.9764, 0.1011], ["Hf", 0.3678, 0.2365, 0.1205], ["O", 0.2477, 0.1281, 0.0731], ["Hf", 0.7107, 0.5334, 0.0305], ["Hf", 0.1649, 0.6862, 0.7377], ["Y", 0.2228, 0.5127, 0.9885], ["Y", 0.4671, 0.4996, 0.1568], ["O", 0.2466, 0.8678, 0.0369], ["Hf", 0.0751, 0.9942, 0.4004], ["N", 0.9711, 0.5796, 0.4205], ["O", 0.7605, 0.9787, 0.9668], ["Y", 0.571, 0.7207, 0.3316], ["Y", 0.4193, 0.7213, 0.9186], ["Hf", 0.8177, 0.9543, 0.3463], ["Y", 0.0181, 0.5019, 0.24], ["N", 0.3438, 0.6326, 0.0833], ["O", 0.633, 0.3868, 0.1072], ["O", 0.7723, 0.6793, 0.9293], ["O", 0.1479, 0.3819, 0.4289], ["N", 0.277, 0.8232, 0.7192], ["O", 0.9709, 0.0238, 0.7645], ["O", 0.0374, 0.5271, 0.8718], ["O", 0.7527, 0.4318, 0.8727], ["N", 0.4997, 0.1509, 0.0233], ["N", 0.2377, 0.6084, 0.5574], ["N", 0.9185, 0.093, 0.4398], ["O", 0.349, 0.3614, 0.264], ["Y", 0.7062, 0.8212, 0.0699], ["Hf", 0.2955, 0.4972, 0.4096], ["O", 0.3897, 0.3782, 0.5067], ["N", 0.7962, 0.4931, 0.6325], ["Y", 0.6172, 0.8803, 0.6297], ["N", 0.697, 0.9912, 0.4859], ["O", 0.7423, 0.3371, 0.3796], ["Y", 0.9339, 0.8665, 0.651], ["Y", 0.3445, 0.4263, 0.6955], ["O", 0.5222, 0.7456, 0.7477], ["O", 0.5566, 0.0249, 0.7451], ["O", 0.5474, 0.2001, 0.4503], ["O", 0.8932, 0.2264, 0.0489], ["O", 0.1539, 0.8347, 0.3061], ["O", 0.0149, 0.6791, 0.6247], ["O", 0.4053, 0.0565, 0.5377], ["O", 0.0862, 0.6429, 0.0906], ["O", 0.1054, 0.3594, 0.0554], ["O", 0.9542, 0.2953, 0.5826], ["Hf", 0.3028, 0.7202, 0.2288], ["Hf", 0.9523, 0.6604, 0.9744], ["O", 0.178, 0.6055, 0.3115], ["N", 0.2209, 0.0823, 0.7565], ["O", 0.4249, 0.8518, 0.2497], ["N", 0.4657, 0.2895, 0.7525], ["Hf", 0.6074, 0.0543, 0.9107], ["O", 0.7229, 0.1113, 0.2807], ["Hf", 0.2585, 0.9877, 0.6158], ["Hf", 0.8224, 0.6348, 0.5235], ["Y", 0.0388, 0.4701, 0.5955], ["Hf", 0.0293, 0.2448, 0.4237], ["N", 0.2948, 0.5898, 0.8164], ["O", 0.0239, 0.0213, 0.0067], ["O", 0.5287, 0.8859, 0.987], ["O", 0.3816, 0.3851, 0.019], ["Hf", 0.0913, 0.7099, 0.4456], ["O", 0.49, 0.8014, 0.5056], ["O", 0.404, 0.1144, 0.2594], ["Y", 0.5582, 0.33, 0.9152], ["Y", 0.6748, 0.609, 0.7648], ["O", 0.6835, 0.8731, 0.2621]]}, "run_times": ["r²SCAN and HSE06 on the channel's crystal in our DFT code (8 atoms): 8 s on 16 vCPUs (Intel Xeon).", "melt, quench and vibrations of the glass with PET-MAD, 6 runs (101 atoms): 1,711 to 2,421 s each on 4 vCPUs (AMD EPYC).", "r²SCAN relaxation of the glass in our DFT code, 6 runs (101 atoms): 161 to 929 s each on 16 vCPUs (AMD EPYC, Intel Xeon).", "levels of the glass in our DFT code, once with HSE06 and twice with dielectric-dependent PBE0, 6 runs (101 atoms): 604 to 1,437 s each on 16 vCPUs (AMD EPYC, Intel Xeon).", "melt and quench of the insulator on the channel with PET-MAD, 10 runs (274 atoms): 1,039 to 1,547 s each on 16 vCPUs (AMD EPYC).", "r²SCAN relaxation of the stack in our DFT code, 10 runs (370 atoms): 258 to 1,204 s each on 16 vCPUs (Intel Xeon)."]}